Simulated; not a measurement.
{"formula": "KAgBr6", "space_group": "P-1", "property": "electric field gradients and quadrupole couplings", "method": {"name": "r²SCAN+rVV10", "program": "dft", "known_error": "In our tests on 74 crystals, 83 quadrupole couplings of various elements lay typically 10% from the measured ones, and within 25% four times in five, though small ones can be far off."}, "notes": ["The gradients are for atoms at rest. Vzz is the tensor's principal value of largest size. A coupling is the size of eQVzz/h, for the isotope's tabulated quadrupole moment Q (Stone, IAEA, INDC(NDS)-0833, 2021). A site's number counts its element's sites in the structure's order.", "The remaining notes are on the crystal's structure and ground state.", "r²SCAN+rVV10 puts Cu's and Ag's filled d levels too high, so such a compound's gap is typically 1 to 2 eV too narrow, and can close."], "caution": "Some of these results are doubtful; see the notes after them.", "structure": {"cell": {"a": 5.227, "b": 7.898, "c": 8.189, "alpha": 117.15, "beta": 99.54, "gamma": 108.15}, "sites": [["K", "1a", 0, 0, 0], ["Ag", "1h", 0.5, 0.5, 0.5], ["Br", "2i", 0.1007, 0.5685, 0.9091], ["Br", "2i", 0.1982, 0.0747, 0.4612], ["Br", "2i", 0.3428, 0.7698, 0.7025]], "relaxed_in": "r²SCAN+rVV10", "starting_structure": "a calculated one from the Alexandria database"}, "values": {"sites": {"K": {"Vzz_1e21_V_per_m2": -1.68, "asymmetry": 0.34, "isotope": "39K", "quadrupole_coupling_size_MHz": 2.45, "highest_NQR_line_MHz": 1.25}, "Ag": {"Vzz_1e21_V_per_m2": -15.2, "asymmetry": 0.31}, "Br1": {"Vzz_1e21_V_per_m2": 93.6, "asymmetry": 0.06, "Vzz_axis": "towards a neighbouring Br", "isotope": "79Br", "quadrupole_coupling_size_MHz": 699, "highest_NQR_line_MHz": 350}, "Br2": {"Vzz_1e21_V_per_m2": 96.4, "asymmetry": 0.03, "Vzz_axis": "towards a neighbouring Br", "isotope": "79Br", "quadrupole_coupling_size_MHz": 719, "highest_NQR_line_MHz": 360}, "Br3": {"Vzz_1e21_V_per_m2": -23.0, "asymmetry": 0.81, "Vzz_axis": "at 86° to its shortest bond (to Ag)", "isotope": "79Br", "quadrupole_coupling_size_MHz": 172, "highest_NQR_line_MHz": 94.7}}}, "ground_state": {"method": "r²SCAN+rVV10", "program": "dft", "energy_above_hull_meV_per_atom": 82, "magnetic_order": "none"}, "notes_on_the_results": {"notes": ["By Löwdin's projections, Br1's p orbital along the axis of Vzz holds 1.16 electrons, and the two across it 1.98 each on average; Br2's p orbital along the axis of Vzz holds 1.14 electrons, and the two across it 1.97 each on average; Br3's p orbital along the axis of Vzz holds 1.95 electrons, and the two across it 1.76 each on average. These counts move charge from anions to cations, so they compare only between sites with like neighbours, and to about 0.03 electron. In our tests such counts followed large changes of a gradient, but not always those of about 10%.", "Where the asymmetry is near 1, Vzz's sign and axis say little.", "The remaining notes are on the crystal's structure and ground state.", "The crystal's relaxation moved far from the starting structure."]}, "run_times": {"this_property": ["r²SCAN+rVV10 single point with electric field gradients (8 atoms, 175 k-points): 9 s on 16 vCPUs (Intel Xeon).", "r²SCAN+rVV10 single point (8 atoms, 175 k-points): 11 s on 16 vCPUs (Intel Xeon).", "Together these used 5.3 vCPU-minutes."]}}